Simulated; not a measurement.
{"formula": "AgBiNiF6", "space_group": "P-31c", "property": "band gap and magnetic moments under pressure", "method": {"name": "r²SCAN+U (U = 2.4 eV on Ni), from cells of slightly less and more volume with the shape and atoms relaxed, at 0 K", "program": "dft", "known_error": "In our tests of r²SCAN on nine mostly stiff crystals without moments, the gap's dE/d ln V was on average 1.0 eV from the measured one and its dE/dP 7 meV per GPa, though a soft crystal's error per GPa can be many times that, and those tests say nothing of a magnet's slopes."}, "notes": ["The slopes leave out spin–orbit coupling, which can change them.", "The remaining notes are on the crystal's structure and ground state.", "In our tests on five chlorides and bromides, the gap in r²SCAN with a U was up to 1.5 eV too narrow. We have tested no fluoride, whose gap may be several eV too narrow.", "With spin–orbit coupling a gap in r²SCAN+U is usually too narrow, so it needn't be nearer the real one than the gap without.", "r²SCAN+U can choose the wrong magnetic order, or give one to a crystal that really has none."], "caution": "The crystal's structure or ground state is in some doubt; see the notes after the results.", "structure": {"cell": {"a": 5.795, "c": 9.372}, "sites": [["Ag", "2b", 0, 0, 0], ["Bi", "2c", "1/3", "2/3", 0.25], ["Ni", "2d", "2/3", "1/3", 0.25], ["F", "12i", 0.0341, 0.381, 0.634]], "relaxed_in": "r²SCAN+U (U = 2.4 eV on Ni)", "starting_structure": "a calculated one from the Alexandria database"}, "values": {"gap_slope_with_pressure_meV_per_GPa": -74.5, "gap_slope_with_log_volume_eV": 2.51, "least_direct_gap_slope_with_log_volume_eV": 2.66, "log_moment_slope_with_log_volume": 0.01, "hydrostatic_bulk_modulus_GPa": 33.7}, "ground_state": {"method": "r²SCAN+U", "program": "dft", "energy_above_hull_meV_per_atom": 99, "band_gap_eV": 3.2, "band_gap_with_spin_orbit_eV": 2.71, "magnetic_order": "antiferromagnetic", "kind_of_order_is_decided_in_this_method": false}, "notes_on_the_results": {"notes": ["With 2% less and more volume (steps of 0.02 in ln V), and the shape and atoms relaxed, in the same magnetic order, the pressure changes by +0.70 and −0.65 GPa, which is a bulk modulus of 33.7 GPa. Each 1% of volume changes a by −0.05% and c by 1.09%.", "The r²SCAN+U gap changes by −52 meV when squeezed and by +48 meV when stretched, so dE/d ln V is 2.51 eV and dE/dP is −74.5 meV per GPa.", "The least direct gap changes by −52 meV when squeezed and by +55 meV when stretched, so its dE/d ln V is 2.66 eV and its dE/dP is −78.9 meV per GPa.", "The integral of the spin density's size, which is 0.23 μB per atom, changes by −0.02% when squeezed and by +0.02% when stretched, so d ln m/d ln V is 0.01.", "The remaining notes are on the crystal's structure and ground state.", "The magnetic order is undecided, since the lowest states are too close to rank with confidence.", "The gap depends on the order: in r²SCAN+U and on the same k-points, another state, with a net moment of 2.0 μB per formula unit, has a gap that is 0.06 eV narrower."]}, "run_times": {"this_property": ["r²SCAN+U relaxation in a fixed cell, 5 runs (18 atoms, 196 k-points, spin-polarised): from 23 s (1 step) to 65 s (5 steps) on 16 vCPUs, summing to 3.0 min.", "r²SCAN+U single point with band energies, 3 runs (18 atoms, 196 k-points, spin-polarised): from 23 s (bands at 35 k-points) to 26 s (bands at 33 k-points) on 16 vCPUs (AMD EPYC), summing to 73 s.", "Together these used 68 vCPU-minutes."]}}